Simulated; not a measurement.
{"material": "amorphous Mg₀.₆Y₀.₄O₁.₀₃N₀.₁₁ on GaN", "family": "amorphous insulators on GaN and silicon carbide", "design": {"channel": "GaN", "host": "Mg", "guest": "Y", "share": 0.4, "nitrogen": 0.1}, "what": "one cell of amorphous Mg₀.₆Y₀.₄O₁.₀₃N₀.₁₁", "formula": "Mg33Y22N6O57", "method": "Quenched from the melt with the learned potential PET-MAD, which also gave the vibrations, and relaxed with its cell in r²SCAN (our DFT code). The gap with vibrations is from one snapshot, so its difference from the gap at rest is noisy. A gap is at Γ. It passes over one filled level for every 20 anions, and up to as many empty ones that are spread over fewer than ten atoms. The optical permittivity is from r²SCAN in VASP.", "check_against_measurements": {"summary": "Barriers for holes were compared with 18 photoemission values from three groups, mostly of simple oxides on GaN. A change of insulator within one group's values was 0.63 eV off, against 1.03 eV for predicting no change, but among the metal oxides alone it was hardly better than predicting no change. Barriers for electrons failed the same check (1.6 eV off, no better than no change), and oxynitrides, the interface's own dipole and the other properties are unchecked.", "properties": {"barrier for holes": {"bar": "missed, with an error in a change of 0.63 eV, where 0.5 was allowed and predicting no change gives 1.03", "least_change_taken_as_resolved": "0.65 eV"}}, "failed": {"barrier for electrons": "an error in a change of 1.63 eV, against a bar of 0.50 and 1.60 for predicting no change"}}, "known_limit": "Against 12 measured cases on GaN and SiC, ten of this method's conduction edges were within about 0.8 eV, as often high as low. MgO's was about 3 eV too low, and that of an oxide of Al and Ti 1.5 eV too high. So a change in the barrier for electrons between insulators was no better than predicting none.", "caveats": ["By our own rule, a cell is partly crystallised if its cations' strongest Bragg peak is over half a perfect crystal's. Glassy ones have 0.15 to 0.4 of it, and some lie between.", "The hybrid's gaps of these glasses can miss those of real films by about 2 eV either way. Silica's is 9.9 eV against a measured 8.9 (Afanas'ev and Stesmans, 2000), and MgO's barriers on GaN are 2.3 eV for holes and 0.1 for electrons, against a measured 1.2 and 2.8 (Supardan and colleagues, 2019)."], "quench_ps": 13.8, "partly_crystallised": false, "density_g_cm3": 3.89, "optical_permittivity_zz": 3.526, "gap_ev": {"r2scan": 2.771, "hse06": 3.584, "dielectric_dependent_pbe0": 4.567, "dielectric_dependent_pbe0_with_vibrations": 4.313}, "cations": {"Mg": {"anions_around": 4.333, "median_bond_angstrom": 2.01}, "Y": {"anions_around": 5.909, "median_bond_angstrom": 2.298}}, "largest_force_left_ev_angstrom": 0.028, "structure_from_learned_potential": {"lattice_angstrom": [[11.714, 0.0, 0.0], [0.0, 11.714, 0.0], [0.0, 0.0, 11.714]], "sites_fractional": [["Y", 0.7142, 0.7925, 0.5722], ["Mg", 0.1546, 0.7424, 0.3189], ["Y", 0.684, 0.79, 0.1819], ["Mg", 0.0098, 0.4087, 0.9029], ["Y", 0.4103, 0.6904, 0.2011], ["O", 0.4813, 0.1766, 0.7634], ["O", 0.0742, 0.1678, 0.2611], ["O", 0.7404, 0.1152, 0.0111], ["Y", 0.6599, 0.0928, 0.8212], ["Mg", 0.5404, 0.9773, 0.5921], ["O", 0.6379, 0.6154, 0.5872], ["Mg", 0.4158, 0.4981, 0.6602], ["O", 0.9271, 0.2711, 0.9076], ["N", 0.25, 0.2256, 0.0756], ["Y", 0.0457, 0.2287, 0.0798], ["Mg", 0.8377, 0.923, 0.361], ["O", 0.9441, 0.9758, 0.1605], ["Mg", 0.9679, 0.7942, 0.1584], ["O", 0.9571, 0.644, 0.5236], ["Mg", 0.3212, 0.8188, 0.5902], ["O", 0.5315, 0.094, 0.4521], ["O", 0.6666, 0.3176, 0.4673], ["O", 0.3793, 0.9732, 0.6476], ["Y", 0.3494, 0.0596, 0.0768], ["O", 0.5307, 0.8339, 0.502], ["O", 0.166, 0.8663, 0.6586], ["Y", 0.9976, 0.2025, 0.4567], ["O", 0.6899, 0.2856, 0.8343], ["Y", 0.1008, 0.9818, 0.2838], ["N", 0.5834, 0.6322, 0.1329], ["O", 0.313, 0.4863, 0.7941], ["Y", 0.7968, 0.3407, 0.3097], ["Mg", 0.9785, 0.1583, 0.7852], ["O", 0.4655, 0.5825, 0.358], ["O", 0.7401, 0.7785, 0.3681], ["O", 0.1958, 0.2029, 0.4774], ["O", 0.8704, 0.256, 0.1529], ["O", 0.2421, 0.793, 0.8925], ["Mg", 0.3897, 0.4371, 0.3802], ["Y", 0.9282, 0.6597, 0.9155], ["O", 0.0729, 0.5968, 0.2966], ["Y", 0.2434, 0.2455, 0.2781], ["Y", 0.1348, 0.9278, 0.8345], ["Mg", 0.4985, 0.6709, 0.5043], ["Mg", 0.6982, 0.1411, 0.4618], ["Y", 0.7723, 0.3069, 0.9987], ["Mg", 0.2308, 0.3524, 0.5244], ["Mg", 0.5242, 0.3201, 0.8399], ["Y", 0.2739, 0.4029, 0.9836], ["O", 0.0835, 0.419, 0.0551], ["O", 0.245, 0.8369, 0.4375], ["Y", 0.5243, 0.2586, 0.5886], ["O", 0.7062, 0.9823, 0.2387], ["Mg", 0.4732, 0.1424, 0.3053], ["O", 0.773, 0.7108, 0.8029], ["O", 0.5522, 0.4155, 0.705], ["Mg", 0.602, 0.5254, 0.2721], ["Mg", 0.4129, 0.0278, 0.8052], ["O", 0.3177, 0.0655, 0.2793], ["O", 0.2271, 0.4137, 0.3641], ["O", 0.5005, 0.8538, 0.2524], ["O", 0.0212, 0.5404, 0.7995], ["Mg", 0.2122, 0.7445, 0.0454], ["Mg", 0.5157, 0.3062, 0.134], ["O", 0.5238, 0.9856, 0.9352], ["Mg", 0.8375, 0.8674, 0.7741], ["Mg", 0.6225, 0.0213, 0.0808], ["N", 0.3202, 0.5947, 0.0455], ["O", 0.5131, 0.1353, 0.1403], ["O", 0.7237, 0.8745, 0.0156], ["O", 0.3826, 0.6653, 0.6347], ["Y", 0.6114, 0.8145, 0.8794], ["O", 0.1543, 0.3287, 0.8507], ["Y", 0.6866, 0.5416, 0.7701], ["O", 0.3897, 0.3858, 0.5408], ["Mg", 0.7378, 0.5542, 0.0931], ["Mg", 0.8267, 0.101, 0.2063], ["N", 0.6513, 0.9123, 0.7244], ["Y", 0.3464, 0.6619, 0.8316], ["Y", 0.8864, 0.6483, 0.3504], ["O", 0.8485, 0.0403, 0.7977], ["O", 0.6682, 0.3983, 0.1593], ["Mg", 0.348, 0.903, 0.3162], ["O", 0.2845, 0.0335, 0.9047], ["Mg", 0.4934, 0.5497, 0.0091], ["Mg", 0.7076, 0.4764, 0.5183], ["O", 0.4739, 0.3814, 0.9866], ["Mg", 0.1607, 0.4541, 0.7414], ["N", 0.2444, 0.8293, 0.1933], ["Mg", 0.7839, 0.2864, 0.6823], ["O", 0.732, 0.975, 0.485], ["O", 0.9538, 0.3788, 0.3958], ["O", 0.8839, 0.8746, 0.6191], ["O", 0.8387, 0.6786, 0.1534], ["Mg", 0.0825, 0.4813, 0.4149], ["O", 0.9143, 0.1918, 0.6274], ["O", 0.9628, 0.8453, 0.8859], ["Mg", 0.9613, 0.5198, 0.6349], ["O", 0.0556, 0.0134, 0.4688], ["O", 0.1105, 0.4462, 0.585], ["O", 0.1327, 0.1005, 0.7341], ["O", 0.8082, 0.451, 0.6547], ["Y", 0.0347, 0.8241, 0.5322], ["O", 0.6834, 0.153, 0.635], ["O", 0.8334, 0.1571, 0.3652], ["Mg", 0.6042, 0.922, 0.374], ["O", 0.7438, 0.5199, 0.3585], ["O", 0.0521, 0.0835, 0.949], ["Mg", 0.1931, 0.1689, 0.8812], ["O", 0.8045, 0.5053, 0.9485], ["Y", 0.2111, 0.0466, 0.5799], ["O", 0.0537, 0.6896, 0.0555], ["Mg", 0.1015, 0.5544, 0.1414], ["O", 0.4364, 0.3085, 0.2846], ["Y", 0.8872, 0.9947, 0.9809], ["Mg", 0.8209, 0.0377, 0.624], ["O", 0.5315, 0.6369, 0.8655], ["N", 0.9916, 0.8227, 0.3345]]}, "structure_after_r2scan": {"lattice_angstrom": [[11.871, -0.074, 0.132], [-0.074, 11.677, -0.02], [0.132, -0.02, 11.562]], "sites_fractional": [["Y", 0.718, 0.7954, 0.565], ["Mg", 0.155, 0.748, 0.307], ["Y", 0.6844, 0.7892, 0.1814], ["Mg", 0.0079, 0.4039, 0.8982], ["Y", 0.4174, 0.6835, 0.217], ["O", 0.4792, 0.1709, 0.7621], ["O", 0.0784, 0.1724, 0.266], ["O", 0.739, 0.1169, 0.0198], ["Y", 0.6547, 0.0906, 0.8217], ["Mg", 0.5338, 0.9697, 0.5951], ["O", 0.6444, 0.615, 0.5878], ["Mg", 0.4142, 0.4925, 0.6647], ["O", 0.905, 0.2854, 0.8587], ["N", 0.25, 0.2248, 0.0785], ["Y", 0.0525, 0.2325, 0.0914], ["Mg", 0.8396, 0.9264, 0.3472], ["O", 0.9322, 0.9782, 0.1656], ["Mg", 0.9697, 0.798, 0.1495], ["O", 0.9549, 0.6409, 0.5186], ["Mg", 0.3137, 0.8091, 0.5878], ["O", 0.5385, 0.0912, 0.4542], ["O", 0.6664, 0.3208, 0.4583], ["O", 0.3737, 0.9638, 0.6472], ["Y", 0.346, 0.0517, 0.08], ["O", 0.5408, 0.8312, 0.4987], ["O", 0.1622, 0.8593, 0.6539], ["Y", 0.9996, 0.2027, 0.4536], ["O", 0.675, 0.2825, 0.8452], ["Y", 0.097, 0.9844, 0.2759], ["N", 0.5802, 0.6274, 0.1401], ["O", 0.3085, 0.4889, 0.7995], ["Y", 0.8044, 0.3423, 0.3066], ["Mg", 0.9802, 0.1538, 0.7795], ["O", 0.4724, 0.577, 0.3685], ["O", 0.751, 0.7773, 0.36], ["O", 0.1918, 0.2049, 0.4829], ["O", 0.8751, 0.2595, 0.1445], ["O", 0.2503, 0.7966, 0.8892], ["Mg", 0.3916, 0.4345, 0.3889], ["Y", 0.9235, 0.658, 0.9262], ["O", 0.0811, 0.5979, 0.2902], ["Y", 0.2499, 0.2457, 0.2838], ["Y", 0.134, 0.9217, 0.8327], ["Mg", 0.5056, 0.6694, 0.5109], ["Mg", 0.7047, 0.1433, 0.4642], ["Y", 0.773, 0.3091, 0.9941], ["Mg", 0.2287, 0.3536, 0.5308], ["Mg", 0.517, 0.3167, 0.8443], ["Y", 0.2711, 0.4008, 0.9845], ["O", 0.0799, 0.4207, 0.0524], ["O", 0.2581, 0.8116, 0.4276], ["Y", 0.5344, 0.2613, 0.5921], ["O", 0.6993, 0.9826, 0.2367], ["Mg", 0.4762, 0.1461, 0.31], ["O", 0.7715, 0.7105, 0.8107], ["O", 0.5488, 0.4169, 0.7112], ["Mg", 0.6029, 0.5118, 0.2782], ["Mg", 0.4066, 0.0228, 0.8069], ["O", 0.3238, 0.0714, 0.2938], ["O", 0.2313, 0.4151, 0.3691], ["O", 0.4969, 0.8532, 0.2516], ["O", 0.0188, 0.5429, 0.8031], ["Mg", 0.2185, 0.7551, 0.0471], ["Mg", 0.5154, 0.3037, 0.1319], ["O", 0.5155, 0.9813, 0.9377], ["Mg", 0.8381, 0.8643, 0.7773], ["Mg", 0.6166, 0.019, 0.0822], ["N", 0.3125, 0.5951, 0.0623], ["O", 0.509, 0.1335, 0.141], ["O", 0.7182, 0.8783, 0.0126], ["O", 0.385, 0.6618, 0.6368], ["Y", 0.6096, 0.8133, 0.8786], ["O", 0.152, 0.3268, 0.849], ["Y", 0.6865, 0.541, 0.7719], ["O", 0.3882, 0.3772, 0.5483], ["Mg", 0.7319, 0.5519, 0.0938], ["Mg", 0.8131, 0.1061, 0.1973], ["N", 0.6488, 0.9129, 0.7217], ["Y", 0.3507, 0.6641, 0.8307], ["Y", 0.8939, 0.6471, 0.3422], ["O", 0.844, 0.0381, 0.7996], ["O", 0.669, 0.393, 0.157], ["Mg", 0.3453, 0.9066, 0.313], ["O", 0.2771, 0.0325, 0.9076], ["Mg", 0.4868, 0.5501, 0.0144], ["Mg", 0.7173, 0.4772, 0.5168], ["O", 0.4653, 0.3832, 0.9905], ["Mg", 0.1582, 0.4612, 0.745], ["N", 0.2338, 0.864, 0.183], ["Mg", 0.8034, 0.2857, 0.7085], ["O", 0.7402, 0.9771, 0.4802], ["O", 0.9576, 0.3812, 0.3948], ["O", 0.8846, 0.8733, 0.6193], ["O", 0.8395, 0.6814, 0.135], ["Mg", 0.0868, 0.4856, 0.4142], ["O", 0.9186, 0.1837, 0.6224], ["O", 0.961, 0.8468, 0.8923], ["Mg", 0.9603, 0.5206, 0.6367], ["O", 0.0652, 0.0087, 0.4654], ["O", 0.1109, 0.4519, 0.5876], ["O", 0.1324, 0.0922, 0.7347], ["O", 0.8084, 0.4489, 0.6566], ["Y", 0.0316, 0.8222, 0.5277], ["O", 0.6918, 0.1611, 0.6394], ["O", 0.835, 0.16, 0.3584], ["Mg", 0.6033, 0.9321, 0.3739], ["O", 0.7496, 0.5212, 0.3512], ["O", 0.04, 0.0992, 0.9499], ["Mg", 0.1887, 0.1671, 0.8824], ["O", 0.7967, 0.5043, 0.9471], ["Y", 0.2114, 0.0453, 0.5767], ["O", 0.062, 0.6944, 0.0528], ["Mg", 0.121, 0.5595, 0.1322], ["O", 0.4404, 0.3116, 0.2868], ["Y", 0.8821, 0.9986, 0.9815], ["Mg", 0.8197, 0.0366, 0.6246], ["O", 0.5285, 0.6371, 0.8701], ["N", 0.9943, 0.8218, 0.3277]]}, "run_times": ["r²SCAN and HSE06 on the channel's crystal in our DFT code (4 atoms): 11 s on 16 vCPUs (Intel Xeon).", "melt, quench and vibrations of the glass with PET-MAD, 6 runs (118 atoms): 2,287 to 2,419 s each on 4 vCPUs (AMD EPYC).", "r²SCAN relaxation of the glass in our DFT code, 6 runs (118 atoms): 241 to 611 s each on 16 vCPUs (Intel Xeon).", "levels of the glass in our DFT code, once with HSE06 and twice with dielectric-dependent PBE0, 6 runs (118 atoms): 428 to 730 s each on 16 vCPUs (Intel Xeon).", "melt and quench of the insulator on the channel with PET-MAD, 10 runs (299 atoms): 1,150 to 1,683 s each on 16 vCPUs (AMD EPYC).", "r²SCAN relaxation of the stack in our DFT code, 10 runs (389 atoms): 443 to 1,243 s each on 16 vCPUs (Intel Xeon)."]}